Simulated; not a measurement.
{"formula": "ScB12", "space_group": "Fm-3m", "property": "dilute substitutional solute", "of": {"solute": "Te"}, "method": {"name": "r²SCAN supercell, relaxed in a fixed cell and corrected for its strain", "program": "dft", "known_error": "In pure non-magnetic metals, plain r²SCAN missed 22 measured heats of solution by 0.13 eV on average and up to 0.5, 32 changes of volume by 0.6 Å³ and up to 3.8, with transition metals' the worst, and 18 bindings with a vacancy by 0.07 eV and up to 0.2, and all three heats at saturation were 0.3 to 0.7 eV too high; no compound was checked."}, "notes": ["One atom of Te took the place of one of Sc or B in a supercell of 104 atoms that repeats every 10.5 Å, and the atoms were relaxed in the fixed cell. Each of two unlike sites was calculated."], "values": {"replaces": "Sc", "heat_of_solution_from_its_element_eV": 5.5, "chemical_potential_of_the_replaced_atom_for_that_heat_from_its_element_eV": -2.95, "heat_of_solution_at_saturation_eV": 5.94, "change_of_volume_Å3_per_solute_atom": 6.8, "strongest_binding_with_a_neighbouring_vacancy_eV": null}, "structure": {"cell": {"a": 7.4}, "sites": [["Sc", "4a", 0, 0, 0], ["B", "48i", 0.5, 0.1693, 0.1693]], "relaxed_in": "r²SCAN", "starting_structure": "a measured one from the Crystallography Open Database"}, "ground_state": {"method": "r²SCAN", "program": "dft", "energy_above_hull_meV_per_atom": 0, "magnetic_order": "none"}, "notes_on_the_results": {"notes": ["With a vacancy of B at 2.75 Å, a check fails. One Sc lies 5.1 Å away, about as far as the supercell reaches, yet its bond to one B, which is 5.1 Å from the defect, goes from 2.90 to 3.16 Å. So the distortion may be that of the defect and its copies together, and a lone one's may differ. So any figure below for the binding energy is only as calculated, and doesn't count as a value.", "Its heat of solution on Sc is 5.50 eV, counted from trigonal Te (space group P3_121). That is for the growth of the host that favours the solute most, with a chemical potential, counted from the element at 0 K, of −2.95 eV for Sc, in equilibrium with elemental B. The heat would be 6.43 eV on B, in the growth that favours each. So those differences needn't be site preferences. The Te prefers the site of Sc to that of B by 0.95 eV where the host is grown poorest in Sc, and the site of Sc to that of B by 0.64 eV where it is poorest in B. At saturation the heat on Sc is 5.94 eV, with chemical potentials, counted from the elements at 0 K, of −0.44 eV for Te and −2.95 eV for Sc, in equilibrium with elemental B and solid Sc₂Te₃ from the Materials Project. The higher the heat at saturation, the less dissolves.", "With the Te on Sc, relaxing moves the nearest atoms: 24 B by 0.04 Å outwards on average. The Te ends 0.52 Å off the site, and as nearest neighbours has 16 B at 2.39 to 2.83 Å. By the cell's stress and the host's bulk modulus, each atom of Te would swell the crystal by 6.8 Å³, or 88% of a mean atom's volume. For the fixed cell's strain, 0.03 eV has been taken off its energy there. For a large misfit, larger cells changed the heats by up to 0.2 eV in our three tests, and may change them by more. This state has no moments, and no run started with one on the solute.", "On B the Te would change the volume by +14.8 Å³, and has 5 B at 2.08 to 2.27 Å.", "Its binding energy with a vacancy of B at 2.75 Å is 2.09 eV, so they attract. There the Te, which is on Sc, moves 0.80 Å towards the empty site, which is 29% of the way. That is counted from the solute and the vacancy in cells of their own, with every cell corrected for its strain. The binding of 2.09 eV is counted from cells with net moments of 0.0 μB for the pair, 0.4 for the lone vacancy and 0.0 for the lone Te, which the real crystal may lack.", "No site between the atoms was calculated. Each cell was relaxed again after the Te, or a lone vacancy's neighbour, had been pushed 0.3 Å off its place, so that no symmetry could hold it. That lowered the cell's energy by 0.33 eV for the lone Te on Sc, 0.39 eV for the lone Te on B and 0.11 eV for the lone vacancy of B, and the results above are for those forms. A lower form may still have been missed. Zero-point motion and the entropy of vibrations are left out."]}, "run_times": {"this_property": ["Choice of a supercell: 2 s on 16 vCPUs (AMD EPYC).", "r²SCAN single point, 3 runs (13 atoms, 12×12×12 k-mesh): 8 to 10 s each on 4 vCPUs (AMD EPYC), summing to 27 s.", "r²SCAN single point, 18 runs: from 18 s (104 atoms, 3×3×3 k-mesh, spin-polarised) to 7.9 min (103 atoms, 6×6×6 k-mesh, spin-polarised) on 16 vCPUs (AMD EPYC), summing to 38 min.", "r²SCAN relaxation in a fixed cell, 16 runs (3×3×3 k-mesh): from 11 s (104 atoms, 4 steps) to 2.2 min (104 atoms, 11 steps) on 16 vCPUs (AMD EPYC), summing to 15 min.", "Together these used 14 vCPU-hours.", "Its runs, timed or not, include those on the perfect crystal, but not any shared ones behind its elements' energies and its competing phases."]}}